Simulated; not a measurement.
{"formula": "Ba5SnTe6", "space_group": "C2/m", "property": "point defect", "of": {"defect": "Sb on Sn's site"}, "method": {"name": "r²SCAN+rVV10 supercell at one k-point, searched from several starting structures in PBEsol, corrected for its size, and set against HSE06's band edges", "program": "VASP 6.6.1, with our DFT code for the band edges and the permittivity, and pydefect 0.10.1 for the correction"}, "notes": ["Charges from +1 to −3 were calculated, in a supercell of 48 atoms whose images lie 12.9 Å apart. There, at one mean-value k-point, away from Γ, VASP relaxed 20 defect structures with PBEsol, and then, with r²SCAN+rVV10, the best at each charge that the defect held. A relaxation stops, often at its first step in the second functional, once it is predicted to gain under 4 meV more in the first or 8 meV in the second, and that gain is counted. One that runs out of steps may have up to 50 meV left. The size correction (after Kumagai and Oba) uses a static permittivity of 24 to 33 by axis.", "The remaining notes are on the crystal's structure and ground state.", "The gap in r²SCAN+rVV10 is typically 20 to 30% too narrow, by our tests.", "With spin–orbit coupling a gap in r²SCAN+rVV10 is usually too narrow, so it needn't be nearer the real one than the gap without."], "caution": "Some of these results are doubtful; see the notes after them.", "values": {"host_band_gap_eV": 2.3, "stable_charges": [1, -1, -2, -3], "further_charges_may_be_stable": true, "transition_levels": [{"charges": "+1/-1", "above_valence_band_eV": 1.66, "below_conduction_band_eV": 0.64}, {"charges": "-1/-2", "above_valence_band_eV": 1.98, "below_conduction_band_eV": 0.32}, {"charges": "-2/-3", "above_valence_band_eV": 2.01, "below_conduction_band_eV": 0.28}], "formation_energy_with_fermi_level_at_valence_band_top_eV": {"+1": -0.66, "-1": 2.66, "-2": 4.64, "-3": 6.65}, "formation_energy_with_fermi_level_in_mid_gap_eV": 0.49, "growth_for_these_energies": {"favours_the_defect": "most", "chemical_potentials_from_elements_at_0_K_eV": {"Sb": 0.0, "Sn": -0.34}, "in_equilibrium_with": ["the phases into which the crystal would decompose, in its place", "elemental Sb", "solid BaTe from the Materials Project", "solid SnTe from the Materials Project", "solid BaSbTe₃ from the Materials Project"]}, "unpaired_electrons": {"+1": 0, "-1": 0, "-2": 1, "-3": 0}}, "structure": {"cell": {"a": 8.472, "b": 14.67, "c": 8.472, "beta": 109.51}, "sites": [["Ba", "2a", 0, 0, 0], ["Ba", "4g", 0, 0.3315, 0], ["Ba", "4h", 0, 0.1661, 0.5], ["Sn", "2d", 0, 0.5, 0.5], ["Te", "4i", 0.2618, 0, 0.7429], ["Te", "8j", 0.2403, 0.34, 0.7414]], "relaxed_in": "r²SCAN+rVV10", "starting_structure": "a calculated one from the Alexandria database"}, "ground_state": {"method": "r²SCAN+rVV10", "program": "our DFT code", "energy_above_hull_meV_per_atom": 37, "magnetic_order": "none"}, "notes_on_the_results": {"notes": ["Aligned by the mean electrostatic potential, HSE06's valence-band top lies 0.21 eV below r²SCAN+rVV10's, and its conduction-band bottom 0.16 eV above r²SCAN+rVV10's, whose gap is 1.93 eV with the supercell's settings. These values leave out spin–orbit coupling, which narrows the ground state's gap by 0.13 eV. Unless it is said below, a deep level stays put while those edges move, so its depth changes by that edge's shift.", "The level (+1/−1) takes more than one electron at once, but there the charge 0 lies 0.06 eV higher with its electron self-trapped (and its self-interaction taken out), so near that a negative U isn't shown.", "At a charge of +1, it has 6 Te at 3.15 to 3.20 Å, where Sn had 6 Te at 3.33 Å. At a charge of −1, it has 3 Te at 3.01 to 3.03 Å, where Sn had 6 Te at 3.33 Å (of which 3 Te are now 4.50 to 4.59 Å away), and lies 1.5 Å off the site. At a charge of −2, with one unpaired electron and 55% of the atoms' spin on one Sb, it has 3 Te at 2.99 to 3.60 Å and 1 Ba at 3.41 Å, where Sn had 6 Te at 3.33 Å (of which 3 Te are now 4.25 to 4.78 Å away), and lies 1.5 Å off the site. At a charge of −3, it has 2 Te at 3.02 Å and 1 Ba at 3.28 Å, where Sn had 6 Te at 3.33 Å (of which 4 Te are now 4.13 to 4.85 Å away), and lies 1.6 Å off the site.", "These energies put the crystal 37 meV per atom above its competing phases of other formulas, so it is taken as level with them, which narrows the chemical potentials' range or fixes them.", "The following capture's numbers are only for information, and aren't settled, since one of its two states is never stable. At a charge of 0 the defect can capture a hole from the valence-band top, which frees 1.72 eV. The atoms then move, by 8.4 amu^½ Å in mass-weighted distance, and give 0.72 eV to phonons, so the emission peaks at 1.00 eV. Of that relaxation, 0.18 eV is the correction for the cell's size, mostly for the ions' polarisation beyond it. The motion and its forces are only those within the cell. By the forces that set off that motion, the phonons' mean energy is 9 meV, and so the Huang–Rhys factor is 83. That makes the band 0.19 eV wide at half its height in the cold, and 0.46 eV at 300 K. The two states' parabolas cross 0.35 eV up, which is the classical barrier to capture without light. Any error in HSE06's gap passes into these energies. This capture is at the level (+1/0), 1.72 eV above the valence-band top and 0.58 eV below the conduction-band bottom. That isn't among the levels above, since the state at a charge of 0 misses being stable by 0.06 eV where it comes nearest. In that state the electron traps itself. 52% of its orbital is on one Sb, with 33% in all on two Te nearby. The Sb's 6 bonds to Te, of 3.15 to 3.20 Å, lengthen by between 0.01 and 0.50 Å.", "That near the conduction-band bottom, and at so high a charge, (−2/−3) may not lie in the gap at all, given the error of the correction for the cell's size.", "With the Fermi level at the valence-band top, the formation energy is 1.07 eV at a charge of 0. By these runs that charge is never stable.", "With the Fermi level less than 0.66 eV above the valence-band top, or less than 0.08 eV below the conduction-band bottom, its energy is below zero, so it would form until it had pushed the Fermi level back.", "The charge −2 is stable by only 0.02 eV, which is within this method's error, so it may not be stable at all. Only the nearest neighbours are listed, so longer bonds may be left out."], "on_the_method": {"known_error": "Twenty donors' levels were 0.15 eV from measured ones on average, but the seven deeper than 0.1 eV were 0.4 off and the worst 1.4; formation energies were 0.5 eV off for Schottky and Frenkel pairs, nearly all in halides, and a like calculation of neutral oxygen vacancies was 0.8 eV off."}}, "run_times": {"this_property": ["Our DFT code, r²SCAN single point, 2 runs (12 atoms): 12 s (3×3×3 k-mesh) and 26 s (84 k-points) on 4 vCPUs (AMD EPYC).", "Our DFT code, r²SCAN single point with band energies, 2 runs (12 atoms, 3×3×3 k-mesh): 12 s (bands at 37 k-points) and 16 s (bands at 52 k-points) on 16 vCPUs (AMD EPYC).", "Our DFT code, r²SCAN single point with band energies (12 atoms, 3×3×3 k-mesh, bands at 10 k-points): 16 s on 4 vCPUs (AMD EPYC).", "Our DFT code, HSE06 single point with band energies, 2 runs (12 atoms, 3×3×3 k-mesh): 2.9 min (bands at 1 k-point) and 3.9 min (bands at 4 k-points) on 16 vCPUs (AMD EPYC).", "Our DFT code, r²SCAN single point with band energies (12 atoms, 36 k-points, bands at 4 k-points): 23 s on 4 vCPUs (AMD EPYC).", "Our DFT code, r²SCAN DFPT Γ-point phonons, permittivity and Born charges with their ground state (12 atoms, 32 k-points, further k-points of its own for the field's response): 67 s on 16 vCPUs (AMD EPYC).", "Our DFT code, r²SCAN DFPT Γ-point phonons with their ground state (12 atoms, 5×5×5 k-mesh): 1.8 min on 16 vCPUs (AMD EPYC).", "pydefect, finite-size charge corrections, 25 runs: 2 s each on 4 vCPUs (Intel Xeon), summing to 50 s.", "Its runs, timed or not, include those on the perfect crystal, and any on an element, but not those behind its hull of competing phases."]}}